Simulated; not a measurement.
{"formula": "ScMnC", "space_group": "C2/m", "property": "electric field gradients and quadrupole couplings", "method": {"name": "r²SCAN", "program": "dft", "known_error": "In our tests on 74 crystals, none a known magnet or with a U, 83 quadrupole couplings lay typically 10% from the measured ones, but small ones can be far off, and in four salts with nearly degenerate d orbitals Fe's Mössbauer splittings were mostly 1.6 to 3 times too large."}, "notes": ["The gradients are for atoms at rest. Vzz is the tensor's principal value of largest size. A coupling is the size of eQVzz/h, for the isotope's tabulated quadrupole moment Q (Stone, IAEA, INDC(NDS)-0833, 2021).", "The gradients are those of the magnetic state, whose order, uneven filling of the orbitals or slight distortion can give a site a gradient or an asymmetry that the structure's symmetry forbids. Where it makes a site's atoms differ, the largest is given. An NQR line leaves out the hyperfine field of that order, which would split it.", "The remaining notes are on the crystal's structure and ground state.", "r²SCAN can give a metal moments that are too large, or that the real one lacks, and can choose the wrong order."], "caution": "Some of these results are doubtful; see the notes after them.", "values": {"sites": {"Sc": {"Vzz_1e21_V_per_m2": 1.95, "asymmetry": 0.55, "Vzz_axis": "towards a neighbouring C", "isotope": "45Sc", "quadrupole_coupling_size_MHz": 10.4, "highest_NQR_line_MHz": 2.16}, "Mn": {"Vzz_1e21_V_per_m2": -2.61, "asymmetry": 0.94, "isotope": "55Mn", "quadrupole_coupling_size_MHz": 20.8, "highest_NQR_line_MHz": 5.55}, "C": {"Vzz_1e21_V_per_m2": 0.63, "asymmetry": 0.52}}}, "structure": {"cell": {"a": 8.913, "b": 3.095, "c": 6.113, "beta": 121.81}, "sites": [["Sc", "4i", 0.0751, 0, 0.3546], ["Mn", "4i", 0.3227, 0, 0.9236], ["C", "4i", 0.3177, 0, 0.2749]], "relaxed_in": "r²SCAN", "starting_structure": "a calculated one from the Alexandria database"}, "ground_state": {"method": "r²SCAN", "program": "dft", "energy_above_hull_meV_per_atom": 137, "magnetic_order": "antiferromagnetic"}, "notes_on_the_results": {"notes": ["At Mn and C, a coarser mesh of k-points may change the gradient by up to a quarter, or by 0.04 × 10²¹ V/m² where it is small.", "Where the asymmetry is near 1, Vzz's sign and axis say little."]}, "run_times": {"this_property": ["r²SCAN single point with electric field gradients, 2 runs (12 atoms, spin-polarised): 56 s (576 k-points) and 72 s (1,260 k-points) on 16 vCPUs (AMD EPYC)."]}}